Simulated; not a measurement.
{"formula": "EuS", "space_group": "Fm-3m", "property": "the elastic constants, and the bulk, shear and Young's moduli", "method": {"name": "small strains, starting from the crystal as relaxed in revPBE+D3", "program": "our DFT code", "run_in": "revPBE+D3", "as_run": ["Our DFT code strained the relaxed crystal, in revPBE+D3."], "in_general": "The cell is strained slightly along each independent direction, its atoms are relaxed, and the elastic constants are read from the stresses, in the ground state's own method and magnetic order. The moduli are Hill's means for a dense polycrystal at 0 K. They say how a perfect crystal gives at first, and nothing of when it yields or breaks. Our DFT code, VASP or ABINIT gives the forces and stresses, and our own scripts fit the constants to them. Outside our DFT code they also relax the atoms, and they correct VASP's stress for its cutoff.", "caveats": ["The ground state's runs didn't search the filling of the open d or f shell, so a state of lower energy, perhaps with a gap, may have been missed."]}, "notes": ["Our DFT code strained the relaxed crystal, in revPBE+D3."], "values": {"bulk_modulus_in_GPa": 56, "shear_modulus_in_GPa": 43, "Young's_modulus_in_GPa": 102}, "structure": {"cell": {"a": 5.747}, "sites": [["Eu", "4a", 0, 0, 0], ["S", "4b", 0.5, 0.5, 0.5]], "relaxed_in": "revPBE+D3", "starting_structure": "a measured one from the Crystallography Open Database"}, "notes_on_the_results": {"notes": ["Elastic constants in GPa (atoms relaxed under strains of about 2%): C₁₁ = 162, C₁₂ = 2.8, C₄₄ = 27.4.", "A polycrystal, by Hill's mean: bulk modulus 56.0 GPa, shear modulus 42.7 GPa, Young's modulus 102 GPa, Poisson's ratio 0.20."]}, "run_times": {"this_calculation": ["Our DFT code, revPBE+D3 relaxation in a fixed cell for the elastic constants, 2 runs (2 atoms, 20×20×20 k-mesh, spin-polarised, 1 step): 64 to 65 s each on 16 vCPUs (Intel Xeon).", "Our DFT code, revPBE+D3 relaxation in a fixed cell for the elastic constants (2 atoms, 20×20×20 k-mesh, spin-polarised, 1 step): 11 s on 4 vCPUs (Intel Xeon).", "Together these used 35 vCPU-minutes."]}}